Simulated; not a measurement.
{"formula": "NH4AgWS4", "space_group": "I-4", "property": "refractive index and optical absorption", "method": {"name": "r²SCAN+rVV10 by independent particles, moved to HSE06's gap, without excitons, local fields, phonons or spin–orbit coupling", "program": "dft", "known_error": "In our tests on 54 crystals with direct gaps over 1.2 eV, it missed the refractive index measured below the gap by 3% on average, while Abbe numbers were about a quarter too high, and absorption near the edge was often only half the measured."}, "notes": ["Local fields would lower the index and the absorption most for light polarised perpendicular to its chains.", "The onsets share the error of HSE06's gap. In our tests on nine compounds of Cu with an early transition metal, HSE06 was usually too wide, by 0.3 eV on average, and in two such oxides of Ag it was within 0.25.", "Coordinates of k are in the reciprocal axes of the conventional cell.", "The remaining notes are on the crystal's structure and ground state.", "r²SCAN+rVV10 puts Cu's and Ag's filled d levels too high, so such a compound's gap is typically 0.6 to 1.1 eV too narrow, and can close."], "caution": "Some of these results are doubtful; see the notes after them.", "values": {"refractive_index_at_long_wavelengths": 2.42, "electronic_permittivity": 5.87, "refractive_index_at_589_nm": 2.68, "refractive_index_at_589_nm_by_polarisation": {"across c": 2.66, "along c": 2.73}, "birefringence_at_long_wavelengths": 0.087, "birefringence_at_589_nm": 0.07, "abbe_number": null, "onset_of_direct_absorption_at_1_per_μm_eV": 2.77, "onset_above_band_gap_eV": 0.31, "onset_of_direct_absorption_at_10_per_μm_eV": 2.81, "direct_absorption_at_589_nm_per_μm": 0, "efficiency_of_an_ideal_solar_cell_0.5_μm_thick_by_direct_absorption_percent": 6.6}, "structure": {"cell": {"a": 7.914, "c": 5.829}, "sites": [["Ag", "2a", 0, 0, 0], ["W", "2b", 0, 0, 0.5], ["N", "2c", 0, 0.5, 0.25], ["H", "8g", 0.0442, 0.4024, 0.3496], ["S", "8g", 0.1219, 0.7992, 0.7062]], "relaxed_in": "r²SCAN+rVV10", "starting_structure": "a calculated one from the Materials Project"}, "ground_state": {"method": "r²SCAN+rVV10", "program": "dft", "energy_above_hull_meV_per_atom": 28, "magnetic_order": "none"}, "notes_on_the_results": {"notes": ["Every transition is moved up by 0.64 eV, which makes the least direct gap 2.77 eV, as in HSE06. The band gap in HSE06 is 2.46 eV, and without phonons nothing is absorbed between the two.", "The transition across r²SCAN+rVV10's least direct gap, at a point near k = (0, 0, 0.67), is allowed: its Kane energy 2|p|²/m is 1.14 eV, as a mean over polarisations (1.7 across c and 0.00 along c). That is summed over the 2 transitions within about 0.03 eV of the lowest.", "The polarisations' onsets lie close together: their spread, from where one reaches 1 per μm to where all do, is 0.03 eV.", "Up to 10 eV, the mean ε₂, smoothed, has 5 peaks, of which the lowest in energy and the most prominent are 6.8 at 3.0 eV, 7.0 at 4.6 eV, 4.7 at 5.3 eV and 6.2 at 6.1 eV.", "The mean index rises by 0.3586 from 656 to 486 nm, for an Abbe number of 4.7, which doesn't count, since with phonons the crystal would absorb some of that light across its indirect gap.", "Sunlight (AM1.5G) offers 6.7 mA/cm² above the band gap of 2.46 eV, of which a film 500 nm thick on a mirror, with no reflection at its front, absorbs 3.4 by direct transitions. With only the radiative loss of a perfect absorber with that gap, a film's efficiency would be 6.6%. With so indirect a gap a real film also absorbs with a phonon's help, as silicon does, and could be far more efficient."]}, "run_times": {"this_property": ["HSE06 single point with band energies (11 atoms, 45 k-points, bands at 6 k-points): 24 s on 16 vCPUs (AMD EPYC).", "r²SCAN+rVV10 single point with independent-particle optics, 2 runs (11 atoms, 96 k-points): 31 s (1 k-point for the optics, 23 empty bands) and 2.9 min (43 empty bands) on 4 vCPUs (AMD EPYC).", "Together these used 20 vCPU-minutes."]}}